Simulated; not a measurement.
{"formula": "Ca7IrN6", "space_group": "Ibam", "property": "orbital make-up of the electronic states", "method": {"name": "r²SCAN, with Löwdin's projections of the states", "program": "our DFT code", "known_error": "In our tests on 61 crystals, our DFT code and VASP agreed within 0.05 eV on a centre and 1 point on a share nine times in ten, but another choice of orbitals often changes a share by 10 to 60% of itself, and typically moves a centre by 0.1 eV, or by 0.3 for an early metal's d and 0.7 for a metal's p."}, "notes": ["Our DFT code projects the states on free atoms' orbitals, made orthogonal by Löwdin's method, and our own script averages over energy, so counts and shares are approximate.", "A shell's centre is the mean energy of the middle 80% of its filled states, over all its element's atoms, and its marks are the means around their 10% and 90% points. Its count includes its share of the bonds, so a formally empty shell has one too.", "What a shell has below the lowest energy that is counted, as in the 2s bands of N, O and F, is left out, so its count can be short.", "Energies are from the valence-band top, and states are counted down to −12 eV. A shell may have gaps between its marks, so its centre is a mean and needn't be a level. Weight in a distant band can pull a mark far out, and the centre too.", "The shares of the highest filled and the lowest empty state are means over any states that are degenerate with them. Those within 0.3 eV can differ, since a flatter band nearby can outweigh that state.", "The rest of the states lies in shells that aren't named, such as most elements' outer s, or in no orbital, as between the atoms. Most metals' empty p shells aren't projected on, so their neighbours' counts and shares take in part of that weight.", "The empty d shell of Ca is projected on for the shares, and not for the counts.", "The d shell of Ca is wide enough to take in part of the neighbours' states, so its weight in the filled states can be too high.", "These states are calculated without spin–orbit coupling, which would split Ir 5d.", "The remaining notes are on the crystal's structure and ground state.", "With spin–orbit coupling a gap in r²SCAN is usually too narrow, so it needn't be nearer the real one than the gap without.", "The magnetic orders were compared without spin–orbit coupling, which is strong on Ir, and can change which is lowest.", "r²SCAN can choose the wrong magnetic order, or give one to a crystal that really has none."], "caution": "The crystal's structure or ground state is in some doubt; see the notes after the results.", "values": {"filled_shells": {"Ir 5d": {"electrons_per_atom": 6.9, "centre_eV": -4.13, "lower_mark_eV": -5.7, "upper_mark_eV": -0.4}, "N 2p": {"electrons_per_atom": 4.6, "centre_eV": -2.41, "lower_mark_eV": -4.9, "upper_mark_eV": -1.0}}, "shares_within_0.3_eV_of_the_valence_band_top_percent": {"N 2p": 49, "Ir 5d": 30, "Ca 3d": 16, "the rest": 5}, "shares_within_0.3_eV_of_the_conduction_band_bottom_percent": {"Ir 5d": 37, "N 2p": 36, "Ca 3d": 21, "the rest": 6}, "shares_of_the_highest_filled_state_percent": {"N 2p": 53, "Ir 5d": 28, "Ca 3d": 15, "the rest": 4}, "shares_of_the_lowest_empty_state_percent": {"Ir 5d": 37, "N 2p": 33, "Ca 3d": 22, "the rest": 7}}, "structure": {"cell": {"a": 6.366, "b": 11.666, "c": 12.074}, "sites": [["Ca", "4a", 0, 0, 0.25], ["Ca", "8j", 0.2238, 0.0461, 0], ["Ca", "16k", 0.127, 0.2799, 0.1307], ["Ir", "4b", 0.5, 0, 0.25], ["N", "8j", 0.1074, 0.8502, 0], ["N", "16k", 0.203, 0.3828, 0.3032]], "relaxed_in": "r²SCAN", "starting_structure": "a calculated one from the Materials Project"}, "ground_state": {"method": "r²SCAN", "program": "our DFT code", "energy_above_hull_meV_per_atom": 86, "magnetic_order": "antiferromagnetic"}, "notes_on_the_results": {"notes": ["The remaining notes are on the crystal's structure and ground state.", "In its magnetic order, a distortion shifts atoms by up to 0.01 Å, which is averaged out in the structure that is given.", "The ground state's band edges weren't searched for again with spin–orbit coupling, so its gap with that may be too wide.", "Without a U, the gap in r²SCAN of a compound with moments on an open d shell can be several times too narrow."]}, "run_times": {"this_property": ["Our DFT code, r²SCAN single point with density of states, 2 runs (56 atoms, 4×4×4 k-mesh, 7×7×7 k-mesh for the density of states, spin-polarised): 5.9 to 7.1 min each on 16 vCPUs (AMD EPYC).", "Of these, the runs added for the analysis of the shells (methods run: r²SCAN) used 95 vCPU-minutes.", "Of these, the runs added for the analysis of the band edges (methods run: r²SCAN) used 1.9 vCPU-hours.", "A calculation may also rest on runs that weren't added for it."]}}